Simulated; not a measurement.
{"formula": "YCuTe2", "space_group": "P3m1", "property": "point defect", "of": {"defect": "Y vacancy"}, "method": {"name": "r²SCAN+rVV10 supercell at one k-point, searched from several starting structures in PBEsol, corrected for its size, and set against HSE06's band edges", "program": "VASP 6.6.1, with our DFT code for the band edges and the permittivity, and pydefect 0.10.1 for the correction"}, "notes": ["Charges from +1 to −3 were calculated, in a supercell of 48 atoms whose images lie 11.0 Å apart. There, at one mean-value k-point, away from Γ, VASP relaxed 14 defect structures with PBEsol, and then, with r²SCAN+rVV10, the best at each charge that the defect held. A relaxation stops, often at its first step in the second functional, once it is predicted to gain under 4 meV more in the first or 8 meV in the second, and that gain is counted. One that runs out of steps may have up to 50 meV left. The size correction (after Kumagai and Oba) uses a static permittivity of 13.5 to 18.2 by axis.", "At a charge of −1 or above, the vacancy's holes can bond the anions around it in many ways. So further starting structures brought those anions together, or moved one towards the empty site. The most promising new structures, if any, were also relaxed in r²SCAN+rVV10, and count where it finds them clearly lower. A still lower one isn't ruled out.", "The remaining notes are on the crystal's structure and ground state.", "r²SCAN+rVV10 puts Cu's and Ag's filled d levels too high, so such a compound's gap is typically 0.6 to 1.1 eV too narrow, and can close.", "With spin–orbit coupling a gap in r²SCAN+rVV10 is usually too narrow, so it needn't be nearer the real one than the gap without."], "caution": "Some of these results are doubtful; see the notes after them.", "values": {"host_band_gap_eV": 1.13, "stable_charges": [1, -2, -3], "further_charges_may_be_stable": true, "transition_levels": [{"charges": "+1/-2", "above_valence_band_eV": 0.11, "below_conduction_band_eV": 1.01}, {"charges": "-2/-3", "above_valence_band_eV": 0.19, "below_conduction_band_eV": 0.94, "kind": "shallow acceptor"}], "formation_energy_with_fermi_level_at_valence_band_top_eV": {"+1": 1.95, "-2": 2.29, "-3": 2.48}, "formation_energy_with_fermi_level_in_mid_gap_eV": 0.8, "growth_for_these_energies": {"favours_the_defect": "most", "chemical_potentials_from_elements_at_0_K_eV": {"Y": -3.92}, "in_equilibrium_with": ["the phases into which the crystal would decompose, in its place", "elemental Cu", "solid Cu₇Te₄ from OQMD", "solid Y₂Te₃ from the Materials Project"]}}, "structure": {"cell": {"a": 4.323, "c": 6.856}, "sites": [["Y", "1a", 0, 0, 0], ["Cu", "1b", "1/3", "2/3", 0.3732], ["Te", "1b", "1/3", "2/3", 0.7523], ["Te", "1c", "2/3", "1/3", 0.2771]], "relaxed_in": "r²SCAN+rVV10", "starting_structure": "a calculated one from the Open Quantum Materials Database"}, "ground_state": {"method": "r²SCAN+rVV10", "program": "our DFT code", "energy_above_hull_meV_per_atom": 29, "magnetic_order": "none"}, "notes_on_the_results": {"notes": ["Aligned by the mean electrostatic potential, HSE06's valence-band top lies 0.28 eV below r²SCAN+rVV10's, and its conduction-band bottom 0.09 eV above r²SCAN+rVV10's, whose gap is 0.76 eV with the supercell's settings. These values leave out spin–orbit coupling, which narrows the ground state's gap by 0.23 eV. Unless it is said below, a deep level stays put while those edges move, so its depth changes by that edge's shift.", "The level (+1/−2) takes more than one electron at once (negative U), and there the charge 0 lies 0.12 eV higher by a hydrogen-like estimate and −1 lies 0.03 eV higher by a hydrogen-like estimate. The level (−2/−3) is shallow: no deeper state of its hole was found by a search that began in PBEsol, and a hydrogen-like model with a calculated band mass of 0.42 free-electron masses binds it by roughly 0.19 eV.", "At a charge of −3, its 6 nearest Te (at first 3.02 to 3.14 Å away) move about 0.05 Å inwards, and its 3 nearest Cu (at first 3.57 Å away) move by under 0.05 Å on average. At a charge of +1, one Te atom nearby moves 2.3 Å towards the site, and then has 3 Te at 2.83 to 3.45 Å.", "These energies put the crystal 29 meV per atom above its competing phases of other formulas, which is within the functional's error, so it is taken as level with them, which narrows the chemical potentials' range or fixes them.", "With the Fermi level at the conduction-band bottom, Cu on Y's site and a distant vacancy of Cu together cost 0.8 eV less, so there this vacancy may turn into such a pair.", "With the Fermi level less than 0.30 eV below the conduction-band bottom its energy is below zero, so it would form until it had pushed the Fermi level back.", "The size correction reaches 1.5 eV, so the energy at a charge of −3 is less sure. The level (+1/−2) lies so near the valence-band top that the charge +1 may not be stable. Only the nearest neighbours are listed, so longer bonds may be left out.", "The remaining notes are on the crystal's structure and ground state.", "Another structure of this formula, one from the Materials Project in space group P2/m, lies 7 meV per atom below the crystal."], "on_the_method": {"known_error": "This sort of defect wasn't checked systematically, but donors' levels deeper than 0.1 eV were 0.4 eV from measured ones on average, and anion vacancies' 0.6 eV; formation energies were 0.5 eV off for Schottky and Frenkel pairs, nearly all in halides, and a like calculation of neutral oxygen vacancies was 0.8 eV off."}}, "run_times": {"this_property": ["Our DFT code, r²SCAN single point, 2 runs (4 atoms): 6 s (108 k-points) and 9 s (450 k-points) on 4 vCPUs (AMD EPYC).", "Our DFT code, r²SCAN single point with band energies, 3 runs (4 atoms, 243 k-points): from 10 s (bands at 12 k-points) to 15 s (bands at 142 k-points) on 4 vCPUs (AMD EPYC), summing to 36 s.", "Our DFT code, HSE06 single point with band energies (4 atoms, 196 k-points, bands at 3 k-points): 43 s on 16 vCPUs (AMD EPYC).", "Our DFT code, HSE06 single point (4 atoms, 196 k-points): 27 s on 16 vCPUs (AMD EPYC).", "Our DFT code, r²SCAN single point with band energies (4 atoms, 240 k-points, bands at 4 k-points): 5 s on 4 vCPUs (AMD EPYC).", "Our DFT code, r²SCAN DFPT Γ-point phonons, permittivity and Born charges with their ground state (4 atoms, 196 k-points, 700-point k-mesh for the density and further k-points of its own for the field's response): 81 s on 4 vCPUs (AMD EPYC).", "pydefect, finite-size charge corrections, 15 runs: 2 to 6 s each on 4 vCPUs, summing to 47 s.", "Its runs, timed or not, include those on the perfect crystal, and any on an element, but not those behind its hull of competing phases."]}}